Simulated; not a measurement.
{"formula": "C12H6N2O4Pb", "space_group": "Pmn2_1", "property": "band gap", "method": {"name": "HSE06, without phonons or spin–orbit coupling, but for the values that name the coupling", "program": "dft", "known_error": "In our tests on 150 semiconductors to which it gave 1 to 4 eV, HSE06 missed the measured gap by 0.3 eV on average, and was up to about 1 eV too narrow in ionic ones."}, "notes": ["The change that spin–orbit coupling makes to the gap is from HSE06 made self-consistent with it."], "caution": "The crystal's structure or ground state is in some doubt; see the notes after the results.", "structure": {"cell": {"a": 14.695, "b": 3.862, "c": 9.051}, "sites": [["Pb", "2a", 0, 0.3403, -0.0239], ["C", "4b", 0.0501, 0.1659, 0.3469], ["C", "4b", 0.0999, 1.03, 0.4644], ["C", "4b", 0.164, 0.6849, 0.8513], ["C", "4b", 0.181, 0.3622, 0.2344], ["C", "4b", 0.1933, 0.0681, 0.4646], ["C", "4b", 0.2358, 0.2419, 0.3492], ["O", "4b", 0.1196, 0.805, 0.9626], ["O", "4b", 0.1298, 0.501, 0.7532], ["N", "4b", 0.0912, 0.3227, 0.2318], ["H", "4b", 0.0676, 0.9009, 0.5565], ["H", "4b", 0.2108, 0.5017, 0.1426], ["H", "4b", 0.2332, -0.0284, 0.5559]], "relaxed_in": "r²SCAN+rVV10", "starting_structure": "a measured one from the Crystallography Open Database"}, "values": {"band_gap_eV": 3.17, "gap_type": "direct", "valence_top_at": "Γ", "conduction_bottom_at": "Γ", "least_direct_gap_eV": 3.17, "band_gap_with_spin_orbit_eV": 3.14, "least_direct_gap_with_spin_orbit_eV": 3.14}, "ground_state": {"method": "r²SCAN+rVV10", "program": "dft", "energy_above_hull_meV_per_atom": 209, "band_gap_eV": 2.25, "band_gap_with_spin_orbit_eV": 2.23, "magnetic_order": "none"}, "notes_on_the_results": {"notes": ["The remaining notes are on the crystal's structure and ground state.", "The crystal's relaxation moved far from the starting structure.", "Its volume ends 12% smaller and its cell's c ends 11% shorter than in the measured structure from which it began, which is beyond the usual error."]}, "run_times": {"this_property": ["HSE06 single point with band energies (50 atoms, 24 k-points, bands at 4 k-points): 42 s on 32 vCPUs (AMD EPYC).", "HSE06 single point (50 atoms, 10 k-points): 29 s on 16 vCPUs (AMD EPYC).", "HSE06+SOC single point (50 atoms, 10 k-points): 3.1 min on 16 vCPUs (AMD EPYC).", "Together these used 80 vCPU-minutes."]}}